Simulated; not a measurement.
{"formula": "Ni2Zn", "space_group": "C2/m", "property": "Bader charges", "method": {"name": "r²SCAN, with Bader's analysis of the density", "program": "our DFT code", "known_error": "In our tests on over 100 crystals, our DFT code's and VASP's mean charges of an element differed by 0.01 e in the median, and by about 0.3 e at most, in perchlorates, where our DFT code's match a calculation with all the electrons."}, "notes": ["Sites are numbered by element in the order of the structure's list, and are given only where an element's atoms differ by 0.05 e or more.", "A Bader charge is not an oxidation state: in a salt it's usually smaller, and in an alloy it also counts how the atoms share the space.", "Our own script averages the atoms' charges, and gives any maximum of the density on a bond between two like atoms of a non-metal or metalloid to those atoms.", "Electrons between the atoms, as in an electride, count as an atom's unless the density has a maximum there.", "The remaining notes are on the crystal's structure and ground state.", "r²SCAN can give a metal moments that are too large, or that the real one lacks, and can choose the wrong order."], "values": {"mean_charges_e": {"Ni": -0.13, "Zn": 0.27}, "charges_of_unlike_sites_e": {"Ni1": -0.08, "Ni2": -0.17, "Ni3": -0.15}, "mean_basin_volumes_Å3": {"Ni": 11.4, "Zn": 10.8}}, "structure": {"cell": {"a": 7.654, "b": 3.633, "c": 4.986, "beta": 104.32}, "sites": [["Ni", "2a", 0, 0, 0], ["Ni", "2c", 0, 0, 0.5], ["Ni", "4i", 0.3305, 0, 0.1623], ["Zn", "4i", 0.3384, 0, 0.6734]], "relaxed_in": "r²SCAN", "starting_structure": "a calculated one from the Alexandria database"}, "ground_state": {"method": "r²SCAN", "program": "our DFT code", "energy_above_hull_meV_per_atom": 24, "magnetic_order": "ferromagnetic"}, "run_times": {"this_property": ["Our DFT code, r²SCAN single point with Bader charges (6 atoms, 1,536 k-points, spin-polarised): 53 s on 16 vCPUs (AMD EPYC)."]}}